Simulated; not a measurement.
{"formula": "KAgSe", "space_group": "P4/nmm", "property": "orbital make-up of the electronic states", "method": {"name": "r²SCAN+rVV10, with Löwdin's projections of the states", "program": "our DFT code", "known_error": "In our tests on 61 crystals, our DFT code and VASP agreed within 0.05 eV on a centre and 1 point on a share nine times in ten, but another choice of orbitals often changes a share by 10 to 60% of itself, and typically moves a centre by 0.1 eV, or by 0.3 for an early metal's d and 0.7 for a metal's p."}, "notes": ["Our DFT code projects the states on free atoms' orbitals, made orthogonal by Löwdin's method, and our own script averages over energy, so counts and shares are approximate.", "A shell's centre is the mean energy of the middle 80% of its filled states, over all its element's atoms, and its marks are the means around their 10% and 90% points. Its count includes its share of the bonds, so a formally empty shell has one too.", "Energies are from the valence-band top, and states are counted down to −12 eV, or −17 for K 3p and Se 4p. A shell may have gaps between its marks, so its centre is a mean and needn't be a level. Weight in a distant band can pull a mark far out, and the centre too.", "The shares of the highest filled and the lowest empty state are means over any states that are degenerate with them. Those within 0.3 eV can differ, since a flatter band nearby can outweigh that state.", "These states are calculated without spin–orbit coupling, which would split Se 4p.", "The remaining notes are on the crystal's structure and ground state.", "A real form can lie above another if it is made at high pressure or temperature. DFT can also misrank two forms, as r²SCAN puts rutile above anatase, and hcp Co above bcc.", "r²SCAN+rVV10 puts Cu's and Ag's filled d levels too high, so such a compound's gap is typically 0.6 to 1.1 eV too narrow, and can close."], "caution": "Some of these results are doubtful; see the notes after them.", "structure": {"origin_choice": 2, "cell": {"a": 4.463, "c": 7.643}, "sites": [["K", "2c", 0.25, 0.25, 0.34], ["Ag", "2a", 0.75, 0.25, 0], ["Se", "2c", 0.25, 0.25, 0.7808]], "relaxed_in": "r²SCAN+rVV10", "starting_structure": "a measured one from the Crystallography Open Database"}, "values": {"filled_shells": {"K 3p": {"electrons_per_atom": 6.0, "centre_eV": -14.06, "lower_mark_eV": -14.2, "upper_mark_eV": -13.9}, "Ag 4d": {"electrons_per_atom": 9.9, "centre_eV": -3.57, "lower_mark_eV": -4.4, "upper_mark_eV": -1.9}, "Se 4p": {"electrons_per_atom": 5.1, "centre_eV": -2.17, "lower_mark_eV": -4.3, "upper_mark_eV": -0.6}}, "shares_within_0.3_eV_of_the_valence_band_top_percent": {"Se 4p": 76, "Ag 4d": 21, "the rest": 3}, "shares_within_0.3_eV_of_the_conduction_band_bottom_percent": {"Se 4p": 16, "Ag 4d": 1, "the rest": 84}, "shares_of_the_highest_filled_state_percent": {"Se 4p": 78, "Ag 4d": 20, "the rest": 1}, "shares_of_the_lowest_empty_state_percent": {"Se 4p": 8, "the rest": 92}}, "ground_state": {"method": "r²SCAN+rVV10", "program": "our DFT code", "energy_above_hull_meV_per_atom": 8, "magnetic_order": "none"}, "notes_on_the_results": {"notes": ["The highest energy at which K 3p holds most of the states is −13.92 eV, and the next band begins 1.20 eV above that.", "The rest of the states lies in shells that aren't named, such as most elements' outer s, or in no orbital, as between the atoms. At the conduction-band bottom it is so large that the named shells are a poor description. Most metals' empty p shells aren't projected on, so their neighbours' counts and shares take in part of that weight.", "The remaining notes are on the crystal's structure and ground state.", "The crystal lies 8 meV per atom above another structure of this formula, one built by analogy with a form of KCuSe, in space group P6_3/mmc."]}, "run_times": {"this_property": ["Our DFT code, r²SCAN+rVV10 single point with density of states (6 atoms, 196 k-points, 1,352-point k-mesh for the density of states): 9 s on 16 vCPUs (AMD EPYC)."]}}